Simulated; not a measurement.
{"fragment": "Al(CH3)3", "formula": "AlC3H9", "covered_by": "(Cp)*, 3 in the cell, or 1.8 a nm²", "abbreviations": {"Cp": "cyclopentadienyl, C5H5"}, "face": "NiAl(110)", "about": "Part of a network of reactions for the thermal atomic layer deposition of NiAl on itself. The slab was cut from the crystal at rev-vdW-DF2's lattice (a = 2.881 Å), and is 6.2 Å thick, with its lowest 50% of atoms held and Al and Ni outermost. In rev-vdW-DF2 it had the lowest surface energy of 8 endings of 5 low-index faces that aren't polar, each in its smallest cell, at chemical potentials midway between those of the film's equilibria with its two neighbouring solids. In rev-vdW-DF2's tests of this slab with Cl, CO and an adatom, a finer k-mesh than the energies' moved an energy of adsorption by up to 0.02 eV (1.2%), a wider cell (where the site was the same) by 0.01 eV (1.1%), and more held layers by 0.04 eV (2.9%), where the percentages are of those energies' mean size.", "method": "Plane-wave PAW DFT in our DFT code. rev-vdW-DF2 made the structures and vibrations, from starts that learned potentials proposed, and r²SCAN+rVV10, optB88-vdW and RPBE are single points on those structures. optB88-vdW is close kin to rev-vdW-DF2, so their agreement shows little. RPBE has no dispersion, so it binds large fragments too weakly, to the slab and to each other. A star marks what is adsorbed. Energies are electronic, with no zero-point energy unless they say so. PET-MAD ran with D3 dispersion. The slab is Al56Ni56, with its lowest 56 atoms held, in a cell of 1.64 nm² by 25 Å, with a dipole correction. Its k-mesh is 2×2 shifted for structures and 3×3 for energies, which are extrapolated from a Gaussian smearing of 0.2 eV. Each energy had a search for lower electronic states. rev-vdW-DF2's also tested for a magnet, and the other methods have spin only where it found one. In a bond or a structure the slab's atoms are marked (s) and the layer's (l), and z is from the slab's highest atom under the layer alone. Atoms count as bonded within 1.22 times the sum of their covalent radii plus 0.1 Å, and hollows of different stacking aren't told apart. Wavenumbers are with the slab held still, so by the reduced mass the stretch of a bond to one of its atoms is too low, by up to about half where that atom is much the lighter. The layer is held still too, so the stretch of a heavy atom's bond to one of its light atoms can be several times too low. The layer's copies are spectators, and whatever the equation names is added to them. Every structure has that same count, which stay whole on the slab but are arranged anew, and its energy is taken against the layer alone, as its own search arranged it, which needn't be the lowest way. What is added can squeeze the spectators into the rest of a small cell, which can cost more than on a wide face at this coverage. Only a metal atom that is added, bare or in a complex, may bond to spectators, and not if one of its ligands is their like. Any other bond to one counts as another species, and so as another step. Whether such a layer would form, or last at a process's temperature, isn't tested here.", "the_layer_alone_in_rev-vdW-DF2": {"copies_by_their_bonds": {"C to 1 Al; C to 1 Al and 1 Ni (×2); C to 1 Ni (×2)": 2, "C to 1 Al (×2); C to 1 Ni": 1}}, "known_errors": ["Against 9 binding energies of H, O and small molecules on Ru, Rh and Ir, derived from measurements, the mean absolute error was 0.33 eV (29% of the mean size) in rev-vdW-DF2, 0.49 (43%) in r²SCAN+rVV10, 0.33 (29%) in optB88-vdW and 0.29 (25%) in RPBE. In rev-vdW-DF2, all of them were too strong. RPBE's error is mostly that of NH₃ and two alkanes, which it binds too weakly or not at all. In rev-vdW-DF2, 7 differences between them of over 0.2 eV (0.61 on average) were 25% off, and 100% had the right sign. So rev-vdW-DF2 missed our pass mark (0.2 eV and 25%, with differences under 50% off and 85% right in sign). Trends between faces are barely tested. No measured case had a halogen, a precursor or a large ligand, or was on Mo or a compound.", "In all 26 whole reactions that were checked against tabulated enthalpies (of metal halides, carbonyls and RuO₄), all four methods put the way from the gaseous precursor to the film too far uphill, by a mean 1.6 to 1.9 eV a molecule (47% to 57% of the mean size). Their spread doesn't show this error, and how it's shared among the steps is unknown.", "That check is of clean faces. Among spectators only two values were checked, water's binding among O on Ru and CO's barrier to burning among O on Rh (with 0.44 of a layer, against the measured 0.5), and the mean absolute error was 0.18 eV (20% of the mean size) in rev-vdW-DF2, 0.33 (37%) in r²SCAN+rVV10, 0.18 (21%) in optB88-vdW and 0.27 (30%) in RPBE. These are too few for a pass.", "A lower arrangement may exist. A fragment that is no step's reactant has seldom had such a start.", "Of 161 random states and tops on covered faces, a search twice as long from another seed found one lower by over 0.1 eV for 29 (18%), by 1.12 eV at most, and only a higher one for 25. It found one for 1 of the 2 that had none.", "In 14 random cases with no spin in the narrower cells, VASP's r²SCAN+rVV10 gave the saddles' heights over their two ends within 0.008 eV of this program's on average (1.0% of their mean size), and 0.04 eV at worst."], "search": "The learned potential PET-MAD relaxed 56 starts, and then 32 changes to the lowest. The starts brought the free molecule down onto the layer or into a hole in it, or took its poses from the clean face, so a lower form may lie behind a barrier. Another learned potential relaxed the lowest again. DFT relaxed 5 of the proposed structures.", "reaction": "Al(CH3)3(g) → Al(CH3)3*", "its_energy_eV": {"covered": {"rev-vdW-DF2": -0.89, "r²SCAN+rVV10": -0.83, "optB88-vdW": -1.13, "RPBE": -0.1, "range": "1.03 eV, 140% of their mean size (0.30 eV without RPBE)", "signs": "agree"}, "clean": {"rev-vdW-DF2": -0.91, "r²SCAN+rVV10": -1.08, "optB88-vdW": -0.93, "RPBE": 0.05}}, "rise_from_the_clean_face_eV": {"rev-vdW-DF2": 0.02, "r²SCAN+rVV10": 0.25, "optB88-vdW": -0.19, "RPBE": -0.15, "range": "0.44 eV, 289% of their mean size (0.44 eV without RPBE)", "signs": "differ"}, "entrance": "PET-MAD pressed the molecule through the layer onto the slab and lifted it off in several ways, and DFT relaxed only the highest point of the lowest one or two, with the height of its centre held and springs that keep its bonds from stretching far, which can raise it. A point whose layer then moved by over 0.8 Å is passed over, so the easiest way in may be lower. It lay 3.8 Å from the slab, and at -0.21 eV against the free molecule in rev-vdW-DF2. So no clear barrier over the gas was seen, but the potential may hide one further in. The layer moved by up to 0.4 Å in that relaxation, so a point further in may lie higher.", "in_rev-vdW-DF2": {"bonded": "Al to 1 Al and 1 Ni", "bonded_on_the_clean_face": "Al to 2 Al and 2 Ni; C to 1 Al", "bonds_to_the_slab_Å": {"Al1–Ni(s)": [2.71], "Al1–Al(s)": [3.17]}, "own_bonds_Å": {"Al1–C2": 2.02, "Al1–C6": 2.01, "Al1–C10": 2.02}, "bader_charge_e": -0.16, "bader_charges_e": {"Al1": 2.14, "C2": -0.69, "C6": -0.65, "C10": -0.68}, "work_function_eV": {"the_layer_alone": 3.85, "with_it": 4.26}, "wavenumbers_cm-1": "38 47 70 99 120 135 144 168 175 180 197 202 488 527 546 552 576 592 671 691 698 1137 1143 1153 1376 1382 1385 1389 1391 1402 2881 2882 2885 2950 2954 2956 2975 2980 2985", "to_the_nearest_spectators_Å": ["H9–H(l) 2.27", "H9–H(l) 2.64", "H7–H(l) 2.75"], "structure_Å": "Al1 0.00 0.00 2.39; C2 0.70 -1.77 3.07; H3 0.60 -1.64 4.17; H4 0.14 -2.68 2.80; H5 1.77 -1.95 2.87; C6 1.18 1.47 3.09; H7 2.24 1.36 2.78; H8 1.13 1.42 4.19; H9 0.88 2.49 2.79; C10 -1.89 0.25 3.04; H11 -1.81 0.33 4.14; H12 -2.44 1.15 2.70; H13 -2.52 -0.62 2.80; Al(s) 0.79 -1.97 0.04; Ni(s) 0.71 0.49 -0.18; H(l) -1.22 3.22 2.34; H(l) 2.09 4.82 2.51; H(l) 4.68 0.18 2.30"}, "notes": ["Some of the clean face's values are from a cell of another width."], "run_times": ["a search for a fragment's layers with the learned potential PET-MAD (212 atoms): 7,617 s on 16 vCPUs (AMD EPYC).", "anneals by molecular dynamics, and relaxations with a learned potential, and not DFT (142 atoms): 102 s on one shared H100.", "relaxations with a learned potential, and not DFT, 2 runs (142 to 155 atoms): 1 to 2 s each on one shared H100.", "rev-vdW-DF2 relaxation of a slab in our DFT code, 9 runs (142 to 155 atoms): 175 to 1,777 s each on 16 vCPUs (AMD EPYC, Intel Xeon).", "rev-vdW-DF2 single point on a slab in our DFT code, with a search for lower electronic states, 7 runs (142 to 155 atoms): 84 to 1,194 s each on 16 vCPUs (AMD EPYC, Intel Xeon).", "a search for a fragment's poses with the learned potential PET-MAD (125 atoms): 1,481 s on 16 vCPUs (Intel Xeon).", "a search for a fragment's poses among spectators with the learned potential PET-MAD (155 atoms): 2,047 s on 16 vCPUs (Intel Xeon).", "r²SCAN+rVV10 single point on a slab in our DFT code, with a search for lower electronic states, 4 runs (142 to 155 atoms): 247 to 828 s each on 16 vCPUs (AMD EPYC, Intel Xeon).", "optB88-vdW single point on a slab in our DFT code, with a search for lower electronic states, 4 runs (142 to 155 atoms): 80 to 215 s each on 16 vCPUs (AMD EPYC, Intel Xeon).", "RPBE single point on a slab in our DFT code, with a search for lower electronic states, 4 runs (142 to 155 atoms): 70 to 93 s each on 16 vCPUs (AMD EPYC).", "rev-vdW-DF2 force constants of an adsorbate by finite differences in our DFT code, 3 runs (155 atoms): 518 to 879 s each on 16 vCPUs (AMD EPYC).", "rev-vdW-DF2 relaxation with a molecule's height held in our DFT code, with the learned potential PET-MAD choosing the steps, 2 runs (155 atoms): 250 to 811 s each on 16 vCPUs (AMD EPYC, Intel Xeon)."]}